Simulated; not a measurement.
{"formula": "Nb4CN", "space_group": "C2/m", "property": "relaxed structure and formation energy", "method": {"name": "r²SCAN", "program": "dft", "known_error": "On alloys and other crystals with few anions or none in our tests, it missed measured formation enthalpies by 0.05 eV per atom and volumes by 1.5% on average. Its competing phases and elements may have used any of our builds. Put on one zero, their energies agreed within 0.13 meV per atom in nine of ten, but about one magnetic run in fifty ended in another state."}, "notes": ["A learned potential took the relaxation's first steps, and DFT finished it. No distortion of lower symmetry was looked for, except any that an order of spins or orbitals brings, so the crystal may be unstable against one.", "The hull is built from a list of measured and predicted phases of these elements, in the same method. Most of those were relaxed by a learned potential and then loosely by DFT, which in a few left the potential's cell as it was.", "In our tests the cohesive energies of 22 transition metals missed by 0.4 eV per atom on average, and a compound carries its elements' errors in proportion.", "The states at the Fermi level are averaged over about 0.1 eV.", "A label such as Nb1 counts that element's sites, in the structure's order.", "The formation energy is relative to bcc Nb, graphite and N₂ molecules.", "Our list of phases has no other structure of this formula, so none was compared."], "values": {"formation_energy_eV_per_atom": -0.769, "energy_above_hull_meV_per_atom": 53, "cohesive_energy_eV_per_atom": 7.12, "band_gap_eV": 0.0, "states_at_fermi_level_per_eV_per_atom": 0.44, "unenhanced_sommerfeld_coefficient_mJ_per_K2_per_mol_of_atoms": 1.03, "density_g_per_cm3": 7.92, "volume_Å3_per_atom": 13.89, "magnetic_order": "none", "dimensions_of_bonding": 3, "is_polar": false, "nearest_neighbours_Å": {"Nb–C": 2.18, "Nb–N": 2.18}, "neighbours": {"Nb1": "1 C at 2.18 Å, 2 N at 2.19 Å and 12 Nb at 3.04 to 3.13 Å", "Nb2": "1 N at 2.18 Å, 2 C at 2.18 Å and 12 Nb (3 at 3.05, 3 at 3.06 and 6 at 3.13 Å)", "C": "6 Nb at 2.18 Å [CNb₆ octahedron]", "N": "6 Nb (2 at 2.18 and 4 at 2.19 Å) [NNb₆ octahedron]"}, "lowest_mixture_of_other_formulas": [{"formula": "Nb2C", "space_group": "Pnma", "share_of_atoms": 0.5, "formation_energy_eV_per_atom": -0.591, "structure_is_from": "the Materials Project"}, {"formula": "Nb2N", "space_group": "P-31m", "share_of_atoms": 0.5, "formation_energy_eV_per_atom": -1.052, "structure_is_from": "the Materials Project"}], "energy_above_that_mixture_meV_per_atom": 53}, "structure": {"cell": {"a": 11.223, "b": 3.129, "c": 5.42, "beta": 118.88}, "sites": [["Nb", "4i", 0.1252, 0, 0.7927], ["Nb", "4i", 0.3755, 0, 0.7081], ["C", "2a", 0, 0, 0], ["N", "2d", 0, 0.5, 0.5]], "relaxed_in": "r²SCAN", "before_relaxation": {"source": "a calculated one from the Alexandria database", "space_group": "C2/m", "cell": {"a": 11.259, "b": 3.144, "c": 5.466, "beta": 118.75}, "sites": [["Nb", "4i", 0.1247, 0, 0.7908], ["Nb", "4i", 0.3754, 0, 0.71], ["C", "2a", 0, 0, 0], ["N", "2d", 0, 0.5, 0.5]]}}, "notes_on_the_results": {"notes": ["Through its 1 C and 2 N, Nb1 shares edges with 3 Nb, and corners with 9 Nb (Nb–C/N–Nb 91 to 180°). Through its 2 C and 1 N, Nb2 shares edges with 3 Nb, and corners with 9 Nb (Nb–C/N–Nb 92 to 180°).", "No lower state came from starting with parallel spins."]}, "run_times": {"relaxation_and_ground_state": ["The learned potential PET-MAD, first guess at the structure, which DFT may not use (6 atoms): 19 s on 4 vCPUs (AMD EPYC).", "r²SCAN single point, 5 runs (6 atoms): from 8 s (120 k-points, spin-polarised) to 17 s (384 k-points, spin-polarised, light settings) on 4 vCPUs, summing to 60 s.", "r²SCAN relaxation, 2 runs (6 atoms): 11 s (480 k-points, 6 steps) and 12 s (1,125 k-points, 5 steps) on 16 vCPUs.", "r²SCAN single point with band energies (6 atoms, 512 k-points, bands at 798 k-points): 7 s on 16 vCPUs (AMD EPYC).", "Together these used 13 vCPU-minutes."]}}